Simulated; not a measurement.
{"formula": "KAg2PSe4", "space_group": "I-42m", "property": "effective masses", "method": {"name": "r²SCAN+rVV10 without spin–orbit coupling or phonons, as the bare bands' conductivity masses, averaged over each edge's carriers at 300 K", "program": "The DFT code and BoltzTraP2 26.3.1"}, "notes": ["A carrier's mass is the harmonic mean over directions.", "The distance to the next band is the least at one k-point, among the states within 0.1 eV of the edge.", "Coordinates of k are in the reciprocal axes of the conventional cell.", "The remaining notes are on the crystal's structure and ground state.", "r²SCAN+rVV10 puts Cu's and Ag's filled d levels too high, so such a compound's gap is typically 0.6 to 1.1 eV too narrow, and can close."], "caution": "Some of these results are doubtful; see the notes after them.", "structure": {"cell": {"a": 6.961, "c": 8.361}, "sites": [["K", "2a", 0, 0, 0], ["Ag", "4d", 0, 0.5, 0.25], ["P", "2b", 0, 0, 0.5], ["Se", "8i", 0.1875, 0.1875, 0.3531]], "relaxed_in": "r²SCAN+rVV10", "starting_structure": "a calculated one, made by putting other elements into a structure from the Materials Project or the Crystallography Open Database and relaxing it with the learned potential PET-OMat"}, "values": {"electron_mass_mₑ": 0.2, "electron_masses_by_direction_mₑ": {"in the ab plane": 0.17, "along c": 0.26}, "electron_density_of_states_mass_mₑ": 0.19, "effective_density_of_conduction_states_at_300_K_per_cm3": 2.1e+18, "conduction_bottom_at": "Γ", "distance_to_the_next_conduction_band_eV": 2.04, "hole_mass_mₑ": 0.45, "hole_masses_by_direction_mₑ": {"in the ab plane": 0.41, "along c": 0.6}, "hole_density_of_states_mass_mₑ": 0.45, "effective_density_of_valence_states_at_300_K_per_cm3": 7.5e+18, "valence_top_at": "zone-boundary point k = (0, 0, 1)", "distance_to_the_next_valence_band_eV": 1.0}, "ground_state": {"method": "r²SCAN+rVV10", "program": "dft", "energy_above_hull_meV_per_atom": 2, "magnetic_order": "none"}, "notes_on_the_results": {"notes": ["The gap of these bands, 0.65 eV, is well under HSE06's with spin–orbit coupling, 1.22, so a light band's mass is probably too light."], "on_the_method": {"known_error": "These bands' gap is far from HSE06's, which our tests don't cover, and a light band's mass can then be off by a factor of two or more."}}, "run_times": {"this_property": ["r²SCAN+rVV10 single point with band energies, 2 runs (8 atoms, 5×5×5 k-mesh): 12 s (bands at 54 k-points) and 20 s (bands at 40 k-points) on 4 vCPUs.", "r²SCAN+rVV10 single point with band energies, 4 runs (8 atoms, 5×5×5 k-mesh): from 6 s (bands at 94 k-points) to 25 s (bands at 320 k-points) on 16 vCPUs, summing to 63 s.", "BoltzTraP2, band interpolation and Boltzmann transport (8 atoms, 2 bands, 279 irreducible k-points): 8 s on 4 vCPUs (Intel Xeon).", "Together these used 19 vCPU-minutes."]}}